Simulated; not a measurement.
{"series": "Capture at the levels of Ag_Si–H_i in silicon", "what_changes": "the charge", "about": "These values are gathered from the members' own records, and the series may have further members that aren't given here. A pair of members is compared in the methods that have both. The methods disagree on it if two put it in opposite orders, each by more than any stated margin, and it's otherwise too close to tell if one is within that margin. Signs are counted likewise. A percentage is null where the mean size is within the margin. Agreement between methods doesn't show that they're right.", "quantities": [{"quantity": "the level above the valence band, in eV", "methods_and_checks": ["DFT, in supercells of 120 to 224 sites, with the screened hybrid HSE06, r²SCAN with 1/ε∞ of exact exchange (DD-r²SCAN), the middle-range hybrid HISS and plain r²SCAN. Each has its own band edges and its own curves, along the line between the two charges' minima. A small v is a vacancy. HSE06's levels passed their lab check, missing 55 measured ones, mostly in Si, Ge and GaN, by 0.13 eV on average (10% of the gap), while HISS's and r²SCAN's failed it. HSE06's differences within a host missed by 0.14 eV, nearly their own mean size, its only three in oxides were about 0.4 eV too shallow, and no gate oxide or silicon nitride was checked."], "members": [{"member": "(+1/0)", "note": "Its own record has further notes.", "HSE06": 0.2, "DD-r²SCAN": 0.18, "HISS": 0.28, "r²SCAN": 0.06}, {"member": "(0/-1)", "note": "Its own record has further notes.", "HSE06": 0.76, "DD-r²SCAN": 0.75, "HISS": 0.96, "r²SCAN": 0.56}, {"member": "(-1/-2)", "note": "Its own record has further notes. It's outside the gap in r²SCAN.", "HSE06": 1.14, "DD-r²SCAN": 1.14}]}, {"quantity": "the mean of the two charges' relaxation energies, in eV", "methods_and_checks": ["DFT, in supercells of 120 to 224 sites, with the screened hybrid HSE06, r²SCAN with 1/ε∞ of exact exchange (DD-r²SCAN), the middle-range hybrid HISS and plain r²SCAN. Each has its own band edges and its own curves, along the line between the two charges' minima. A small v is a vacancy. These missed their lab check: 20 in HSE06, mostly in GaN, were too large by 0.17 eV on average (53% of their mean), as an offset and not a factor, though changes within a host were good to 28%."], "members": [{"member": "(+1/0)", "note": "Its own record has further notes.", "HSE06": 0.11, "DD-r²SCAN": 0.1, "HISS": 0.12, "r²SCAN": 0.06}, {"member": "(0/-1)", "note": "Its own record has further notes.", "HSE06": 0.14, "HISS": 0.16, "r²SCAN": 0.1}, {"member": "(-1/-2)", "note": "Its own record has further notes.", "HSE06": 0.11, "DD-r²SCAN": 0.11, "r²SCAN": 0.09}]}, {"quantity": "the classical barrier to capturing an electron, in eV, where the level is in the gap and the curves give one under 2.5", "methods_and_checks": ["DFT, in supercells of 120 to 224 sites, with the screened hybrid HSE06, r²SCAN with 1/ε∞ of exact exchange (DD-r²SCAN), the middle-range hybrid HISS and plain r²SCAN. Each has its own band edges and its own curves, along the line between the two charges' minima. A small v is a vacancy. These missed their lab check: half of 16 in HSE06 were 0.12 to 2.3 eV where the measured activation energy is under 0.09, so a high one doesn't show that the real capture is slow."], "members": [{"member": "(+1/0)", "note": "Its own record has further notes. HSE06's is not found, as too few points count."}, {"member": "(0/-1)", "note": "Its own record has further notes. HSE06's, DD-r²SCAN's, HISS's and r²SCAN's rest on an extended curve."}, {"member": "(-1/-2)", "note": "Its own record has further notes.", "HSE06": 0.03, "DD-r²SCAN": 0.02}]}, {"quantity": "the classical barrier to capturing a hole, in eV, where the level is in the gap and the curves give one under 2.5", "methods_and_checks": ["DFT, in supercells of 120 to 224 sites, with the screened hybrid HSE06, r²SCAN with 1/ε∞ of exact exchange (DD-r²SCAN), the middle-range hybrid HISS and plain r²SCAN. Each has its own band edges and its own curves, along the line between the two charges' minima. A small v is a vacancy. These missed their lab check: half of 16 in HSE06 were 0.12 to 2.3 eV where the measured activation energy is under 0.09, so a high one doesn't show that the real capture is slow."], "members": [{"member": "(+1/0)", "note": "Its own record has further notes. HSE06's, DD-r²SCAN's, HISS's and r²SCAN's rest on an extended curve.", "HSE06": 0.02, "DD-r²SCAN": 0.02, "HISS": 0.05, "r²SCAN": 0.0}, {"member": "(0/-1)", "note": "Its own record has further notes. HSE06's is 1.3 to 2.3, by where the extension begins. DD-r²SCAN's and r²SCAN's rest on an extended curve."}, {"member": "(-1/-2)", "note": "Its own record has further notes. HSE06's rests on an extended curve."}]}]}